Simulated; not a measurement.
{"formula": "Cu2CdSiS4", "space_group": "Pmn2_1", "property": "relaxed structure and ground state", "method": {"name": "optB88-vdW", "program": "VASP 6.6.1", "in_general": "The crystal is relaxed with density functional theory in VASP, a plane-wave PAW code, using optB88-vdW, a nonlocal van der Waals functional, with spin. DFT starts from a learned potential's guess (PET-MAD or PET-OMat) where that lies near the starting structure, and from the starting structure too where the guess goes far. A few collinear magnetic orders are tried wherever a moment survives, and the relaxation keeps the starting symmetry unless such an order lowers it. All this is at 0 K, for perfectly ordered crystals, without zero-point energy, spin–orbit coupling or a Hubbard U. VASP gives the energies, forces and stresses, and our own optimiser moves the atoms and the cell, with the stress corrected for the finite cutoff."}, "structure": {"cell": {"a": 7.665, "b": 6.491, "c": 6.292}, "sites": [["Cu", "4b", 0.2481, 0.1768, 0], ["Cd", "2a", 0, 0.3476, 0.496], ["Si", "2a", 0, 0.6805, 0.9924], ["S", "2a", 0, 0.3589, 0.9018], ["S", "2a", 0, 0.7082, 0.3352], ["S", "4b", 0.2243, 0.8408, 0.8654]], "relaxed_in": "optB88-vdW", "starting_structure": "a calculated one from the Materials Project", "before_relaxation": {"space_group": "Pmn2_1", "cell": {"a": 7.661, "b": 6.495, "c": 6.284}, "sites": [["Cu", "4b", 0.2482, 0.1756, 0], ["Cd", "2a", 0, 0.349, 0.497], ["Si", "2a", 0, 0.6812, 0.993], ["S", "2a", 0, 0.3594, 0.9047], ["S", "2a", 0, 0.7099, 0.3356], ["S", "4b", 0.2239, 0.8411, 0.8655]]}}, "values": {"volume_Å3_per_atom": 19.57, "density_g_per_cm3": 4.2, "formation_energy_eV_per_atom": -0.571, "band_gap_eV": 0.94, "least_direct_gap_eV": 0.94, "magnetic_order": "none"}, "notes_on_the_results": {"notes": ["Relaxed Cu₂CdSiS₄: space group Pmn2_1, 16 atoms in the primitive cell, 19.57 Å³ per atom, 4.20 g/cm³", "Neighbours: Cu has 4 S (1 at 2.31, 2 at 2.32 and 1 at 2.35 Å) [CuS₄ tetrahedron, angles 102 to 114°]. Cd has 4 S (2 at 2.55 and 2 at 2.58 Å) [CdS₄ tetrahedron]. Si has 4 S at 2.16 Å [SiS₄ tetrahedron, angles 105 to 112°]. S1 has 1 Si at 2.16 Å, 2 Cu at 2.32 Å and 1 Cd at 2.55 Å. S2 has 1 Si at 2.16 Å, 2 Cu at 2.32 Å and 1 Cd at 2.55 Å. S3 has 1 Si at 2.16 Å, 2 Cu at 2.31 and 2.35 Å and 1 Cd at 2.58 Å. The shortest Cu–Cd distance is 3.64 Å, Cu–Si 3.74 Å, Cd–Si 3.80 Å and Cu–Cu 3.80 Å.", "Formation energy: −0.571 eV per atom, from fcc Cu (space group Fm-3m), hcp Cd (space group P6_3/mmc), Si (space group Fd-3m) and orthorhombic S₈ (space group Fddd).", "Magnetism: no moments survive from a start with parallel spins.", "Band gap (optB88-vdW): 0.94 eV, direct, at Γ."]}, "run_times": {"this_calculation": ["VASP, optB88-vdW single point, 3 runs (16 atoms): from 39 s (3×3×3 k-mesh, spin-polarised, light settings) to 7.0 min (64 k-points) on 32 vCPUs, summing to 9.0 min.", "The learned potential PET-OMat, finite-difference Hessian to precondition DFT's relaxation (16 atoms): 10 s on 4 vCPUs (AMD EPYC).", "VASP, optB88-vdW relaxation (16 atoms, 36 k-points, 3 steps): 8.7 min on 32 vCPUs (Intel Xeon).", "VASP, optB88-vdW single point with band energies (16 atoms, 72 k-points, bands at 99 k-points): 3.4 min on 32 vCPUs (AMD EPYC).", "Together these used 11 vCPU-hours."]}}